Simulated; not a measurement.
{"formula": "Ba4SrIn5", "space_group": "P4/mmm", "property": "Bader charges", "method": {"name": "r²SCAN, with Bader's analysis of the density", "program": "our DFT code", "known_error": "In our tests on over 100 crystals, our DFT code's and VASP's mean charges of an element differed by 0.01 e in the median, and by about 0.3 e at most, in perchlorates, where our DFT code's match a calculation with all the electrons."}, "notes": ["Sites are numbered by element in the order of the structure's list, and are given only where an element's atoms differ by 0.05 e or more.", "A Bader charge is not an oxidation state: in a salt it's usually smaller, and in an alloy it also counts how the atoms share the space.", "Our own script averages the atoms' charges, and gives any maximum of the density on a bond between two like atoms of a non-metal or metalloid to those atoms."], "caution": "Some of these results are doubtful; see the notes after them.", "structure": {"cell": {"a": 4.234, "c": 21.3}, "sites": [["Ba", "2g", 0, 0, 0.1936], ["Ba", "2g", 0, 0, 0.3986], ["Sr", "1a", 0, 0, 0], ["In", "1d", 0.5, 0.5, 0.5], ["In", "2h", 0.5, 0.5, 0.0867], ["In", "2h", 0.5, 0.5, 0.2976]], "relaxed_in": "r²SCAN", "starting_structure": "a calculated one from the Alexandria database"}, "values": {"mean_charges_e": null}, "ground_state": {"method": "r²SCAN", "program": "our DFT code", "energy_above_hull_meV_per_atom": 43, "magnetic_order": "antiferromagnetic"}, "notes_on_the_results": {"notes": ["A run for this analysis departs from the ground state's: a moment differs by 0.43 μB. So one of the two isn't converged, or they are in different states. For that reason its figures, which follow, don't count as the crystal's values.", "Bader charges, in e, as each element's mean: Ba +1.13, Sr +1.29 and In −1.16.", "Where an element's atoms differ, their charges by site are: In1 −1.10, In2 −1.20 and In3 −1.14.", "The atoms' regions have mean volumes, in Å³, of: Ba 31.6, Sr 22.2 and In 46.6.", "The remaining notes are on the crystal's structure and ground state.", "Only some starts reach its moments, and DFT often gives such a metal moments that the real one lacks, so this one's may not be real."]}, "run_times": {"this_property": ["Our DFT code, r²SCAN single point with Bader charges, 2 runs (20 atoms, 144 k-points, spin-polarised): 3.2 to 9.7 min each on 16 vCPUs."]}}